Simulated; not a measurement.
{"formula": "YbCu4In", "space_group": "F-43m", "property": "orbital make-up of the electronic states", "method": {"name": "r²SCAN, with Löwdin's projections of the states", "program": "our DFT code", "known_error": "In our tests on 61 crystals, our DFT code and VASP agreed within 0.05 eV on a centre and 1 point on a share nine times in ten, but another choice of orbitals often changes a share by 10 to 60% of itself, and typically moves a centre by 0.1 eV, or by 0.3 for an early metal's d and 0.7 for a metal's p."}, "notes": ["Our DFT code projects the states on free atoms' orbitals, made orthogonal by Löwdin's method, and our own script averages over energy, so counts and shares are approximate.", "A shell's centre is the mean energy of the middle 80% of its filled states, over all its element's atoms, and its marks are the means around their 10% and 90% points. Its count includes its share of the bonds, so a formally empty shell has one too.", "Energies are from the Fermi level, and states are counted down to −12 eV, or −17 for Yb 5d, In 5s and In 5p. A shell may have gaps between its marks, so its centre is a mean and needn't be a level. Weight in a distant band can pull a mark far out, and the centre too.", "Densities of states are of both spins, and are converged to about 5%, except beside narrow peaks and in dips. Those at the Fermi level are averaged over about 0.1 eV, so beside a steep edge they take in its tail.", "The rest of the states lies in shells that aren't named, such as most elements' outer s, or in no orbital, as between the atoms. Most metals' empty p shells aren't projected on, so their neighbours' counts and shares take in part of that weight.", "The d shell of Yb is wide enough to take in part of the neighbours' states, so its weight in the filled states and at the Fermi level can be too high.", "These states are calculated without spin–orbit coupling, which would split In 5p and Yb 4f.", "The remaining notes are on the crystal's structure and ground state.", "r²SCAN binds trivalent Yb too weakly, by about 0.6 eV for each Yb atom beyond its usual error, and divalent YbCl₂ by 0.4, in our tests against measurement. It also puts Yb's filled 4f levels too high, which narrows the gap of a compound of divalent Yb or closes it."], "caution": "The crystal's structure or ground state is in some doubt; see the notes after the results.", "values": {"filled_shells": {"Yb 5d": {"electrons_per_atom": 2.4, "centre_eV": -3.55, "lower_mark_eV": -6.9, "upper_mark_eV": -0.6}, "Yb 4f": {"electrons_per_atom": 13.7, "centre_eV": -0.36, "lower_mark_eV": -0.5, "upper_mark_eV": -0.3}, "Cu 3d": {"electrons_per_atom": 9.7, "centre_eV": -3.1, "lower_mark_eV": -4.2, "upper_mark_eV": -2.1}, "In 5s": {"electrons_per_atom": 1.1, "centre_eV": -6.1, "lower_mark_eV": -8.3, "upper_mark_eV": -1.9}, "In 5p": {"electrons_per_atom": 2.6, "centre_eV": -2.84, "lower_mark_eV": -6.0, "upper_mark_eV": -0.4}}, "states_at_the_fermi_level_per_eV_per_atom": 0.65, "mean_states_per_eV_per_atom_in_ranges_from_the_fermi_level": {"−1.5 to 0 eV": 1.91, "−0.3 to 0 eV": 1.22, "0 to 0.3 eV": 0.52, "0 to 1.5 eV": 0.24}, "shares_at_the_fermi_level_percent": {"Yb 4f": 39, "In 5p": 19, "Yb 5d": 11, "Cu 3d": 10, "In 5s": 1, "the rest": 19}, "states_at_the_fermi_level_per_eV_per_atom_of_its_element": {"Yb 5d": 0.43, "Yb 4f": 1.55, "Cu 3d": 0.098, "In 5s": 0.039, "In 5p": 0.75}}, "structure": {"cell": {"a": 7.155}, "sites": [["Yb", "4a", 0, 0, 0], ["Cu", "16e", 0.6245, 0.6245, 0.6245], ["In", "4c", 0.25, 0.25, 0.25]], "relaxed_in": "r²SCAN", "starting_structure": "a measured one from the Crystallography Open Database"}, "ground_state": {"method": "r²SCAN", "program": "our DFT code", "energy_above_hull_meV_per_atom": 0, "magnetic_order": "none"}, "notes_on_the_results": {"notes": ["Within 1.5 eV of the Fermi level the density of states, per eV and atom and averaged over about 0.1 eV, is highest (10.66) at −0.35 eV. It stays above half of that from −0.42 to −0.28 eV. Within 1.5 eV of the Fermi level it is lowest (0.034) at +0.60 eV.", "The remaining notes are on the crystal's structure and ground state.", "Spin–orbit coupling takes the ground state's density of states at the Fermi level from 0.65 to 0.91 per eV per atom. So large a change may come from a sharp peak, and is then unreliable."]}, "run_times": {"this_property": ["Our DFT code, r²SCAN single point with density of states (6 atoms, 9×9×9 k-mesh, 16×16×16 k-mesh for the density of states): 44 s on 4 vCPUs (AMD EPYC)."]}}